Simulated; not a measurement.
{"formula": "Pd4InBi", "space_group": "C2/m", "property": "relaxed structure and formation energy", "method": {"name": "r²SCAN", "program": "dft", "known_error": "On alloys and other crystals with few anions or none in our tests, it missed measured formation enthalpies by 0.05 eV per atom and volumes by 1.5% on average. Its competing phases and elements may have used any of our builds. Put on one zero, their energies agreed within 0.13 meV per atom in nine of ten, but about one magnetic run in fifty ended in another state."}, "notes": ["The hull is built from a list of measured and predicted phases of these elements, in the same method. Most of those were relaxed by a learned potential and then loosely by DFT, which in a few left the potential's cell as it was.", "In our tests the cohesive energies of 22 transition metals missed by 0.4 eV per atom on average, and a compound carries its elements' errors in proportion.", "Without spin–orbit coupling, which lowers free atoms of Tl, Pb, Bi and Po, the cohesive energy is too high.", "The states at the Fermi level are averaged over about 0.1 eV.", "A label such as Pd1 counts that element's sites, in the structure's order.", "The formation energy is relative to fcc Pd (ferromagnetic in r²SCAN, unlike the real metal; the moments lower that metal by about 10 meV per Pd atom), tetragonal In and rhombohedral Bi.", "Our list of phases has no other structure of this formula, so none was compared."], "values": {"formation_energy_eV_per_atom": -0.347, "energy_above_hull_meV_per_atom": 87, "cohesive_energy_eV_per_atom": 3.86, "band_gap_eV": 0.0, "states_at_fermi_level_per_eV_per_atom": 0.41, "unenhanced_sommerfeld_coefficient_mJ_per_K2_per_mol_of_atoms": 0.96, "density_g_per_cm3": 11.73, "volume_Å3_per_atom": 17.69, "magnetic_order": "none", "formation_energy_with_spin_orbit_eV_per_atom": -0.314, "band_gap_with_spin_orbit_eV": 0.0, "states_at_fermi_level_with_spin_orbit_per_eV_per_atom": 0.42, "dimensions_of_bonding": 3, "is_polar": false, "nearest_neighbours_Å": {"Pd–In": 2.76, "Pd–Bi": 2.8}, "neighbours": {"Pd1": "2 In at 2.80 Å, 3 Bi (1 at 2.80 and 2 at 3.02 Å) and 6 Pd (3 at 2.87, 2 at 3.00 and 1 at 3.17 Å)", "Pd2": "3 In (2 at 2.76 and 1 at 2.95 Å), 6 Pd (2 at 2.77, 3 at 2.87 and 1 at 3.17 Å) and 2 Bi at 2.91 Å", "In": "10 Pd (4 at 2.76, 4 at 2.80 and 2 at 2.95 Å)", "Bi": "10 Pd (2 at 2.80, 4 at 2.91 and 4 at 3.02 Å)"}, "shortest_distances_of_other_pairs_Å": {"In–Bi": 3.48, "In–In": 3.54, "Bi–Bi": 3.54}, "lowest_mixture_of_other_formulas": [{"formula": "Pd3In", "space_group": "I4/mmm", "share_of_atoms": 0.667, "formation_energy_eV_per_atom": -0.503, "structure_is_from": "the Materials Project"}, {"formula": "PdBi", "space_group": "P6_3/mmc", "share_of_atoms": 0.333, "formation_energy_eV_per_atom": -0.298, "structure_is_from": "the Materials Project"}], "energy_above_that_mixture_meV_per_atom": 87}, "structure": {"cell": {"a": 9.339, "b": 3.541, "c": 6.956, "beta": 112.68}, "sites": [["Pd", "4i", 0.3252, 0, 0.6857], ["Pd", "4i", 0.3418, 0, 0.1502], ["In", "2a", 0, 0, 0], ["Bi", "2c", 0, 0, 0.5]], "relaxed_in": "r²SCAN", "before_relaxation": {"source": "a calculated one from the Alexandria database", "space_group": "C2/m", "cell": {"a": 9.489, "b": 3.489, "c": 7.109, "beta": 112.22}, "sites": [["Pd", "4i", 0.3268, 0, 0.6833], ["Pd", "4i", 0.3403, 0, 0.1514], ["In", "2a", 0, 0, 0], ["Bi", "2c", 0, 0, 0.5]]}}, "notes_on_the_results": {"notes": ["DFT reaches this structure both by itself and after a learned potential has taken the relaxation's first steps. No distortion of lower symmetry was looked for, except any that an order of spins or orbitals brings, so the crystal may be unstable against one.", "The values with spin–orbit coupling rest on a further run, with no atom moved. All the others leave it out. In our tests on four compounds of Pb, formation energies lay 0.12 eV per atom below measured enthalpies on average without the coupling, and 0.03 below with it. The coupling's change in the states at the Fermi level is only rough, above all near a band's edge, since its tetrahedra aren't corrected for the bands' curvature.", "No lower state came from starting with parallel spins."]}, "run_times": {"relaxation_and_ground_state": ["The learned potential PET-MAD, first guess at the structure, which DFT may not use (6 atoms): 16 s on 4 vCPUs (AMD EPYC).", "r²SCAN single point, 6 runs (6 atoms): from 7 s (100 k-points, spin-polarised) to 23 s (864 k-points) on 4 vCPUs (AMD EPYC), summing to 74 s.", "r²SCAN relaxation, 2 runs (6 atoms, 6 steps): 11 s (400 k-points) and 17 s (864 k-points) on 16 vCPUs (AMD EPYC).", "r²SCAN relaxation (6 atoms, 144 k-points, 5 steps): 12 s on 4 vCPUs (AMD EPYC).", "r²SCAN single point with band energies (6 atoms, 480 k-points, bands at 516 k-points): 9 s on 16 vCPUs (AMD EPYC).", "r²SCAN single point with density of states (6 atoms, 192 k-points, 1,536-point k-mesh for the density of states): 6 s on 16 vCPUs (AMD EPYC).", "r²SCAN+SOC single point with density of states (6 atoms, 192 k-points, 1,536-point k-mesh for the density of states): 30 s on 16 vCPUs (AMD EPYC).", "Together these used 26 vCPU-minutes."]}}